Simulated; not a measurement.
{"formula": "AlSb", "space_group": "F-43m", "property": "sound speeds, the Debye temperature, and rough estimates of the thermal conductivity", "method": {"name": "Christoffel's equation for sound, starting from the crystal as relaxed in LDA", "program": "dft", "run_in": "LDA", "by_quantity": ["Debye temperature, longitudinal speed of sound, transverse speed of sound: LDA, from the elastic constants"], "in_general": "The elastic constants, from strained cells in the ground state's own method, give the speeds and the Debye temperature. Cahill's model gives the conductivity of a glass, and Slack's formula a rough one for the crystal, with no scattering calculated and the anharmonicity guessed from Poisson's ratio. In our test on 51 measured crystals, with r²SCAN's elastic constants, Slack's was typically off by a factor of 2.6, either way. The ground state's own program gives the stresses. Our own scripts fit the elastic constants to them, and apply the published formulas."}, "values": {"longitudinal_sound_speed_of_a_polycrystal_in_km/s": 4.73, "shear_sound_speed_of_a_polycrystal_in_km/s": 2.64, "Debye_mean_of_the_sound_speeds_in_km/s": 2.92, "highest_sound_speed_in_any_direction_in_km/s": 5.0, "lowest_sound_speed_in_any_direction_in_km/s": 2.2, "acoustic_impedance_of_a_polycrystal_in_MRayl": 20.5, "Debye_temperature_from_the_elastic_constants_in_K": 285, "least_lattice_thermal_conductivity_at_300_K_by_Cahill's_model_in_W/(m_K)": 0.56, "lattice_thermal_conductivity_at_300_K_by_Slack's_formula_in_W/(m_K)": 13.4}, "structure": {"cell": {"a": 6.108}, "sites": [["Al", "4a", 0, 0, 0], ["Sb", "4c", 0.25, 0.25, 0.25]], "relaxed_in": "LDA", "starting_structure": "a measured one from the Crystallography Open Database"}, "notes_on_the_results": {"notes": ["Sound, from the elastic constants by the DFT code's LDA: in a polycrystal 4.73 km/s lengthwise and 2.64 in shear, from a bulk modulus of 56.5 GPa, a shear modulus of 30.3 GPa and a density of 4.34 g/cm³. Its acoustic impedance is 20.5 MRayl.", "The three waves' speeds in km/s are 4.41, 2.99 and 2.99 along a. Over all directions they range from 2.20 to 5.00.", "Debye temperature: 285 K, from a mean speed of 2.92 km/s, which is over the single crystal's directions and weights the slowest waves most.", "Cahill's model gives 0.56 W/(m K) at 300 K for the conductivity that its lattice would have as a glass, which is roughly the least that it could have.", "Slack's formula gives 13 W/(m K) at 300 K, for 2 atoms in the primitive cell and a Grüneisen parameter of 1.61, which is only guessed from Poisson's ratio, 0.27. No scattering of phonons was calculated."]}, "run_times": {"this_calculation": ["LDA relaxation in a fixed cell for the elastic constants, 2 runs (2 atoms, 7×7×7 k-mesh, 3 steps): 3 to 4 s each on 4 vCPUs (Intel Xeon)."]}}